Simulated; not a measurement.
{"formula": "La3Ga8", "space_group": "Immm", "property": "electric field gradients and quadrupole couplings", "method": {"name": "r²SCAN", "program": "dft", "known_error": "In our tests on 74 crystals, 83 quadrupole couplings of various elements lay typically 10% from the measured ones, and within 25% four times in five, though small ones can be far off."}, "notes": ["The gradients are for atoms at rest. Vzz is the tensor's principal value of largest size. A coupling is the size of eQVzz/h, for the isotope's tabulated quadrupole moment Q (Stone, IAEA, INDC(NDS)-0833, 2021). A site's number counts its element's sites in the structure's order."], "caution": "Some of these results are doubtful; see the notes after them.", "values": {"sites": {"La1": {"Vzz_1e21_V_per_m2": 3.94, "asymmetry": 0.1, "isotope": "139La", "quadrupole_coupling_size_MHz": 19.6, "highest_NQR_line_MHz": 4.2}, "La2": {"Vzz_1e21_V_per_m2": -2.78, "asymmetry": 0.41, "isotope": "139La", "quadrupole_coupling_size_MHz": 13.8, "highest_NQR_line_MHz": 2.91}, "Ga1": {"Vzz_1e21_V_per_m2": -6.83, "asymmetry": 0.42, "Vzz_axis": "along c", "isotope": "69Ga", "quadrupole_coupling_size_MHz": 28.2, "highest_NQR_line_MHz": 14.5}, "Ga2": {"Vzz_1e21_V_per_m2": -0.63, "asymmetry": 0.7, "Vzz_axis": "along b", "isotope": "69Ga", "quadrupole_coupling_size_MHz": 2.62, "highest_NQR_line_MHz": 1.41}, "Ga3": {"Vzz_1e21_V_per_m2": -1.3, "asymmetry": 0.09, "Vzz_axis": "along c (towards a neighbouring Ga)", "isotope": "69Ga", "quadrupole_coupling_size_MHz": 5.36, "highest_NQR_line_MHz": 2.69}, "Ga4": {"Vzz_1e21_V_per_m2": 1.87, "asymmetry": 0.61, "Vzz_axis": "along c (towards a neighbouring Ga)", "isotope": "69Ga", "quadrupole_coupling_size_MHz": 7.72, "highest_NQR_line_MHz": 4.09}}}, "structure": {"cell": {"a": 4.309, "b": 4.474, "c": 25.236}, "sites": [["La", "2a", 0, 0, 0], ["La", "4j", 0.5, 0, 0.147], ["Ga", "4i", 0, 0, 0.2486], ["Ga", "4i", 0, 0, 0.4511], ["Ga", "4j", 0.5, 0, 0.3059], ["Ga", "4j", 0.5, 0, 0.4039]], "relaxed_in": "r²SCAN", "starting_structure": "a calculated one, made by putting other elements into a structure from the Materials Project or the Crystallography Open Database and relaxing it with the learned potential PET-OMat"}, "ground_state": {"method": "r²SCAN", "program": "dft", "energy_above_hull_meV_per_atom": 0, "magnetic_order": "none"}, "notes_on_the_results": {"notes": ["By Löwdin's projections, Ga1's p orbital along the axis of Vzz holds 0.78 electrons, and the two across it 0.63 each on average; Ga3's p orbital along the axis of Vzz holds 0.75 electrons, and the two across it 0.74 each on average; Ga4's p orbital along the axis of Vzz holds 0.74 electrons, and the two across it 0.82 each on average. These counts move charge from anions to cations, so they compare only between sites with like neighbours, and to about 0.03 electron. In our tests an imbalance of under 0.2 electron followed the gradient poorly.", "At La1 and La2, a coarser mesh of k-points may change the gradient by up to a quarter, or by 0.04 × 10²¹ V/m² where it is small."]}, "run_times": {"this_property": ["r²SCAN single point with electric field gradients, 2 runs (11 atoms): 11 s (400 k-points) and 18 s (800 k-points) on 16 vCPUs (AMD EPYC).", "r²SCAN single point (11 atoms, 400 k-points): 15 s on 16 vCPUs (AMD EPYC).", "Together these used 12 vCPU-minutes."]}}